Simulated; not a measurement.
{"film": "amorphous InGaZnO₄ of low density (5.24 g/cm³)", "defect": "one added H", "method": "Plane-wave PAW DFT in VASP 6.6.1, with the potentials In_d, Ga_d_GW, Zn, O and H, at 450 eV, in a periodic amorphous cell of about 72 metal atoms, made self-consistent at the one k-point (¼, ¼, ¼). Each run begins with a rough one in PBEsol, which in a charged cell gives a BRMIX warning, as it starts from neutral atoms. Every run is a single point at a structure that r²SCAN relaxed in our DFT code, in a cell that a learned potential had quenched. A defect's structure is a minimum from a search about one site. It needn't be the lowest there, nor its charge the stable one. The cell has one defect for about 100 O, and a uniform background cancels any charge. Its O are matched to the perfect film's by the least movement, which also names any vacant site, and a distance from the defect is from the nearest of that site and its H. r²SCAN and LAK are meta-GGAs, and HSE06 is a screened hybrid. A hyperfine coupling, as ESR or ENDOR sees it, is between the cell's one unpaired electron and a nucleus, with the atoms at rest, scalar relativity and no spin–orbit coupling. It has an isotropic (Fermi contact) part and a dipolar one, and its principal values include both. The core's polarisation is included for O, and left out for the metals. The nuclear g-factors are 5.586 for ¹H, −0.758 for ¹⁷O, 1.231 for ¹¹⁵In, 1.344 for ⁶⁹Ga and 0.350 for ⁶⁷Zn, from PySCF's table. An atom's spin is that within its own sphere, so the atoms' spins add up to less than one, and H's small sphere holds only about 37% of a neutral H atom's. The spread is the share of the atoms over which the spin lies, by the participation ratio of their spins' sizes. The pattern's standard deviation is that in field of all the ESR lines together, resolved splittings included, from the couplings of all the cell's In, Ga and H, taken as those isotopes, over all directions, at a g of 2 and in a much greater field. It isn't one line's width, and where one nucleus gives most of it, ESR may see separate lines. In, Ga and Zn count as bonded to O within 2.65, 2.35 and 2.5 Å, and to H within 2.45, 2.2 and 2.25, and H to O within 1.3.", "film's_making": "The film is modelled by 8 cubic, periodic and stoichiometric cells of 168 atoms, with no surface and no hydrogen of their own. A learned potential cooled each from a melt, at 10 K/ps from 1,900 to 700 K, in a swollen box that it then released, which left it less dense, with wider voids. r²SCAN relaxed the cells to zero pressure, though a cube keeps a shear stress of about 1 GPa, and aged them: it put a vacancy (neutral, and +2) or a proton at each O, or a hydride beside each metal atom, relaxed, undid that and relaxed again, and kept any form that was over 0.04 eV lower with no O–O or metal–metal bond. A wider search can still find lower ones. A sputtered or ALD film isn't made so, and its structure may differ.", "known_errors": "Such a form is almost never the stable one, and many sites have none. Of about 2,100, 99% lay over the mean of the two neighbouring charges in HSE06, and a neutral H atom by 1.7 to 3.2 eV. In eight small radicals in r²SCAN, each element's largest principal values were on average within 3% of those of PySCF with all electrons. In another, whose spin lies in a p orbital of O, r²SCAN's isotropic part there was 50% too large, and HSE06's 4%. At a Zn with spin in its d shell, the core's term that is left out can exceed the isotropic coupling. In six defects' cells in r²SCAN, four k-points moved the largest isotropic coupling by at most 3%, though in three the gap closed, so a larger cell, which wasn't tried, might not hold the electron so. LAK's and HSE06's values are at r²SCAN's structure, and would differ at their own. No second code has repeated a film.", "lab_check": "Against the largest principal values at ten nuclei, of interstitial Zn in ZnSe, H in CaF₂, muonium in MgO and the radicals ZnH, GaO and InO, HSE06's median miss was 5%, with eight within 30%, which passes our bars of 15% and three quarters. r²SCAN's was 5%, and LAK's 6%. But the only Ga and In among them, in GaO and InO, were 46 and 68% too small in HSE06, 30 and 44% in r²SCAN, and 10 and 12% in LAK. We found no measured coupling of a vacancy, or in a film.", "series": "Hyperfine couplings: added H atoms in amorphous InGaZnO₄ of low density (5.24 g/cm³)", "cell": {"name": "cell 4, site 157", "atoms_with_no_defect": "In24 Ga24 Zn24 O96", "side_Å": 13.5, "film's_density_g/cm³": 5.24}, "charge": "0", "hydrogen_is": "H on metal", "electrons": "one fewer than O²⁻, OH⁻, H⁻ and H₂ need, as with a neutral H atom or a hole on O", "spin's_spread": {"r²SCAN": 0.025, "LAK": 0.027, "HSE06": 0.022}, "atom_with_the_most_spin_in_its_sphere": {"r²SCAN": "H 168", "LAK": "H 168", "HSE06": "H 168"}, "nuclei,_which_are_any_H_and_the_atoms_with_the_most_spin_or_contact_density": [{"nucleus": "¹H of atom 168", "neighbours_(and_how_many_O_each_metal_has)": "Zn at 1.76 Å (4 O); nearest O at 2.39 and 2.56 Å", "spin_in_s,_p_and_d": {"r²SCAN": "0.276 0.000 0.000", "LAK": "0.274 0.000 0.000", "HSE06": "0.294 0.000 0.000"}, "isotropic_coupling_MHz": {"r²SCAN": 1058, "LAK": 1043, "HSE06": 1113}, "principal_values_MHz": {"r²SCAN": [1055, 1059, 1061], "LAK": [1040, 1044, 1046], "HSE06": [1109, 1114, 1115]}}, {"nucleus": "¹⁷O of atom 88", "neighbours_(and_how_many_O_each_metal_has)": "Zn at 1.86 Å (4 O), Zn at 1.95 Å (4 O), In at 2.05 Å (5 O)", "from_the_defect_Å": 2.39, "in_the_perfect_film": "Zn at 1.85 Å (4 O), Zn at 1.96 Å (4 O), In at 2.04 Å (5 O)", "moved_from_there_Å": 0.07, "spin_in_s,_p_and_d": {"r²SCAN": "0.007 0.137 0.000", "LAK": "0.007 0.149 0.000", "HSE06": "0.007 0.132 0.000"}, "isotropic_coupling_MHz": {"r²SCAN": -55, "HSE06": -51}, "principal_values_MHz": {"r²SCAN": [-29, -29, -107], "LAK": [-34, -35, -113], "HSE06": [-26, -27, -102]}}, {"nucleus": "⁶⁷Zn of atom 55", "neighbours": "O at 1.86, 1.94, 2.14 and 2.17 Å; H at 1.76 Å; nearest metal Zn at 2.87 Å", "from_the_defect_Å": 1.76, "in_the_perfect_film": "O at 1.85, 1.91, 2.09 and 2.15 Å; nearest metal Zn at 2.84 Å", "moved_from_there_Å": 0.16, "spin_in_s,_p_and_d": {"r²SCAN": "-0.019 0.011 0.083", "LAK": "-0.021 0.008 0.088", "HSE06": "-0.017 0.015 0.071"}, "isotropic_coupling_MHz": {"r²SCAN": -91, "LAK": -93, "HSE06": -82}, "principal_values_MHz": {"r²SCAN": [-71, -91, -111], "LAK": [-73, -93, -114], "HSE06": [-62, -84, -101]}}, {"nucleus": "¹⁷O of atom 160", "neighbours_(and_how_many_O_each_metal_has)": "Zn at 1.94 Å (4 O), In at 2.09 Å (5 O), Zn at 2.10 Å (4 O), In at 2.23 Å (5 O)", "from_the_defect_Å": 2.66, "in_the_perfect_film": "Zn at 1.91 Å (4 O), In at 2.10 Å (5 O), Zn at 2.10 Å (4 O), In at 2.22 Å (5 O)", "moved_from_there_Å": 0.04, "spin_in_s,_p_and_d": {"r²SCAN": "0.002 0.047 0.000", "LAK": "0.002 0.047 0.000", "HSE06": "0.002 0.043 0.000"}, "isotropic_coupling_MHz": {"r²SCAN": -18.0, "HSE06": -17.1}, "principal_values_MHz": {"r²SCAN": [-8.6, -8.8, -36.5], "LAK": [-11.0, -11.2, -37.5], "HSE06": [-8.3, -8.6, -34.4]}}, {"nucleus": "⁶⁷Zn of atom 52", "neighbours": "O at 1.95, 1.95, 2.01 and 2.01 Å; nearest metal Zn at 2.96 Å", "from_the_defect_Å": 4.18, "in_the_perfect_film": "O at 1.96, 1.96, 2.01 and 2.02 Å; nearest metal Zn at 2.89 Å", "moved_from_there_Å": 0.05, "spin_in_s,_p_and_d": {"r²SCAN": "0.001 0.006 0.006", "LAK": "0.001 0.006 0.007", "HSE06": "0.001 0.005 0.004"}, "isotropic_coupling_MHz": {"r²SCAN": 2.9, "LAK": 2.4, "HSE06": 2.8}, "principal_values_MHz": {"r²SCAN": [1.0, 1.2, 6.6], "LAK": [0.3, 0.5, 6.4], "HSE06": [1.4, 1.4, 5.7]}}, {"nucleus": "¹¹⁵In of atom 21", "neighbours": "O at 2.05, 2.10, 2.11, 2.13 and 2.14 Å; nearest metal In at 3.19 Å", "from_the_defect_Å": 3.24, "in_the_perfect_film": "O at 2.04, 2.10, 2.11, 2.13 and 2.14 Å; nearest metal In at 3.20 Å", "moved_from_there_Å": 0.03, "spin_in_s,_p_and_d": {"r²SCAN": "-0.001 -0.001 0.000", "LAK": "-0.002 -0.002 0.000", "HSE06": "-0.001 -0.001 0.000"}, "isotropic_coupling_MHz": {"r²SCAN": -32.4, "LAK": -43.5, "HSE06": -30.3}, "principal_values_MHz": {"r²SCAN": [-30.6, -32.1, -34.5], "LAK": [-41.5, -42.9, -46.2], "HSE06": [-28.6, -29.9, -32.2]}}, {"nucleus": "¹¹⁵In of atom 23", "neighbours": "O at 2.09, 2.10, 2.10, 2.14 and 2.23 Å; nearest metal Zn at 2.93 Å", "from_the_defect_Å": 3.35, "in_the_perfect_film": "O at 2.09, 2.10, 2.10, 2.15 and 2.22 Å; nearest metal Zn at 2.93 Å", "moved_from_there_Å": 0.03, "spin_in_s,_p_and_d": {"r²SCAN": "-0.001 -0.001 0.000", "LAK": "-0.001 -0.001 0.000", "HSE06": "-0.001 -0.001 0.000"}, "isotropic_coupling_MHz": {"r²SCAN": -16.1, "LAK": -18.9, "HSE06": -14.9}, "principal_values_MHz": {"r²SCAN": [-15.9, -16.0, -16.5], "LAK": [-18.4, -18.9, -19.2], "HSE06": [-14.6, -14.8, -15.4]}}, {"nucleus": "¹¹⁵In of atom 10", "neighbours": "O at 2.01, 2.08, 2.09 and 2.11 Å; nearest metal Zn at 3.02 Å", "from_the_defect_Å": 3.68, "in_the_perfect_film": "O at 2.01, 2.08, 2.09 and 2.11 Å; nearest metal Zn at 3.03 Å", "moved_from_there_Å": 0.0, "spin_in_s,_p_and_d": {"r²SCAN": "0.000 0.000 0.000", "LAK": "0.000 0.000 0.000", "HSE06": "0.000 0.000 0.000"}, "isotropic_coupling_MHz": {"r²SCAN": -9.7, "LAK": -13.4, "HSE06": -7.9}, "principal_values_MHz": {"r²SCAN": [-8.7, -9.8, -10.5], "LAK": [-12.2, -13.4, -14.5], "HSE06": [-7.1, -8.0, -8.5]}}], "ESR_pattern's_standard_deviation_mT": {"whole": {"r²SCAN": 19.4, "LAK": 19.4, "HSE06": 20.2}, "without_the_nucleus_that_adds_most": {"r²SCAN": 4.3, "LAK": 5.3, "HSE06": 3.8}}, "run_times": ["r²SCAN single point with spin, and hyperfine couplings, in VASP (169 atoms): 3,218 s on 16 vCPUs (Intel Xeon).", "LAK single point with spin, and hyperfine couplings, in VASP (169 atoms): 3,220 s on 16 vCPUs (AMD EPYC).", "HSE06 single point with spin, and hyperfine couplings, in VASP (169 atoms): 2,951 s on 32 vCPUs (Intel Xeon)."]}